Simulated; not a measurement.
{"formula": "FrH2", "space_group": "C2/m", "property": "refractive index and optical absorption", "method": {"name": "r²SCAN+rVV10 by independent particles, moved to HSE06's gap, without excitons, local fields, phonons or spin–orbit coupling", "program": "dft", "known_error": "In our tests on 54 crystals with direct gaps over 1.2 eV, it missed the refractive index measured below the gap by 3% on average, while Abbe numbers were about a quarter too high, and absorption near the edge was often only half the measured."}, "notes": ["The onsets share the error of HSE06's gap. In our tests on 150 semiconductors to which it gave 1 to 4 eV, HSE06 missed the measured gap by 0.3 eV on average, and was up to about 1 eV too narrow in ionic ones.", "Coordinates of k are in the reciprocal axes of the conventional cell.", "The remaining notes are on the crystal's structure and ground state.", "Nearly all the compounds of Fr from which the hull is built are copies of like elements' compounds, so a missing competing phase is likelier than usual.", "The gap in r²SCAN+rVV10 is typically 20 to 30% too narrow, by our tests."], "values": {"refractive_index_at_long_wavelengths": 1.72, "electronic_permittivity": 2.97, "refractive_index_at_589_nm": 1.79, "refractive_index_at_589_nm_by_polarisation": {"at 18° from c": 1.77, "along b": 1.78, "at 22° from a": 1.82}, "birefringence_at_long_wavelengths": 0.046, "birefringence_at_589_nm": 0.056, "abbe_number": 13, "onset_of_direct_absorption_at_1_per_μm_eV": 3.29, "onset_above_band_gap_eV": 0.09, "onset_of_direct_absorption_at_10_per_μm_eV": 3.62, "direct_absorption_at_589_nm_per_μm": 0, "efficiency_of_an_ideal_solar_cell_0.5_μm_thick_by_direct_absorption_percent": 2.2}, "structure": {"cell": {"a": 8.507, "b": 5.765, "c": 6.403, "beta": 93.86}, "sites": [["Fr", "4i", 0.1695, 0, 0.2556], ["H", "4i", 0.1952, 0, 0.7573], ["H", "4i", 0.4632, 0, 0.9635]], "relaxed_in": "r²SCAN+rVV10", "starting_structure": "a guess, made by putting other elements into another crystal's structure, with its cell estimated from like compounds, by learned potentials and a fit to DFT's volumes"}, "ground_state": {"method": "r²SCAN+rVV10", "program": "dft", "energy_above_hull_meV_per_atom": 19, "magnetic_order": "none"}, "notes_on_the_results": {"notes": ["Every transition is moved up by 0.70 eV, which makes the least direct gap 3.29 eV, as in HSE06. The band gap in HSE06 is 3.20 eV, and without phonons nothing is absorbed between the two.", "The transition across r²SCAN+rVV10's least direct gap, at the zone-boundary point k = (0.5, 0.5, −0.5), is weak: its Kane energy 2|p|²/m is 0.79 eV, as a mean over polarisations. The first transition at that point whose mean Kane energy is 1 eV or more lies 1.54 eV higher.", "Some polarisation reaches 1 per μm at 3.29 eV, and at 3.46 eV all of them do, a spread of 0.17 eV. The first polarisation lies at 40° from a and the last at 38° from c, 84° apart.", "Up to 10 eV, the mean ε₂, smoothed by 0.1 eV, has peaks of 2.2 at 5.4 eV and 2.5 at 6.5 eV.", "Sunlight (AM1.5G) offers 1.1 mA/cm² above the band gap of 3.20 eV, of which a film 500 nm thick on a mirror, with no reflection at its front, absorbs 0.8 by direct transitions. With only the radiative loss of a perfect absorber with that gap, a film's efficiency would be 2.2%.", "Spin–orbit coupling, which is left out, narrows the band gap by 0.11 eV, but hardly changes the least direct one."]}, "run_times": {"this_property": ["HSE06 single point with band energies (6 atoms, 75 k-points, bands at 4 k-points): 7 s on 16 vCPUs (AMD EPYC).", "r²SCAN+rVV10 single point with independent-particle optics, 2 runs (6 atoms, 128 k-points): 25 s (1 k-point for the optics, 13 empty bands) and 4.0 min (29 empty bands, k·p interpolation between the k-points) on 4 vCPUs (Intel Xeon).", "Together these used 19 vCPU-minutes."]}}